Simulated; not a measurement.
{"conductor": "NiSi2 (fluorite)", "boundary": "Σ5 (001) twist boundary", "disorientation_deg": 36.9, "series": ["The resistance of grain boundaries in NiSi2 (fluorite): twist on (001)", "The resistance of the Σ5 (001) twist boundary in cubic conductors"], "method": "Landauer transmission at zero bias between two semi-infinite perfect crystals, from plane-wave PAW DFT in our DFT code, in r²SCAN, PBEsol and LAK (the meta-GGA of Lebeda, Aschebrock and Kümmel), all on one structure. The junction's potential comes from a slab of 282 atoms, with about 15 Å or more of each crystal, k-points that span 57 Å or more, Fermi–Dirac occupations at 300 K and no search for lower electronic states. Each crystal's potential comes from a bulk run of its own. The plane waves fade out smoothly around 480 eV in r²SCAN, 360 eV in PBEsol and 570 eV in LAK. The conductance per area, G, is averaged over the electrons' energies at 300 K, with the atoms at rest, and is summed over 980 inequivalent k-points in r²SCAN, which the program refined. With G₁ and G₂ the perfect crystals' ballistic conductances, the specific resistance is 1/G − (1/G₁ + 1/G₂)/2, a formula that takes the arriving electrons' directions to be randomised. 1 fΩ m² is 10⁻¹⁵ Ω m². In r²SCAN, PBEsol and LAK we left out the program's second self-consistent run, at 300 K and on refined k-points.", "structure_found_by": "The clean boundary is flat, ordered and at 0 K. 6,410 trials on interatomic potentials, ranked by the learned potential PET-MAD, proposed its forms, at the crystal's own composition. r²SCAN relaxed the best in a periodic bicrystal, whose boundaries are about 15 Å apart, and this is the lowest that ended soundly, or the simplest that ties with it. It was then set between two perfect crystals at r²SCAN's lattice, which were held at the offset of that bicrystal's grains, and r²SCAN relaxed the 21 Å between them again, in a slab with about 7 Å or more of each.", "tests": "On 15 ordered grain boundaries in 11 conductors, 25 Å of each crystal in the slab changed the resistance by at most 0.5%. Relaxing a region about 10 Å thicker around each of those boundaries changed its resistance by at most 2%. As a second code, SIESTA with TBtrans repeated 200 of our smaller ordered boundaries in PBEsol, on the same structures and by the same formula. Of those, 95 had a guest, and 183 were drawn at random. It gave no result on 2 more. Our DFT code's whole resistance differed from SIESTA's by a median 1.3%, and by at most 20%.", "lab_check": "We found no usable measurement of the resistance of a boundary or fault in such a compound. On elemental metals' clean boundaries this method missed its lab check, as in earlier studies, since real polycrystals resisted up to several times as much.", "doubts": ["Some of these results are doubtful; see the notes after them."], "results": {"r²SCAN": {"specific_resistance_fOhm_m2": 4.17, "conductance_per_fOhm_m2": 0.1629, "perfect_crystal's_ballistic_conductance_per_fOhm_m2": 0.509, "percent_of_channels_reflected": 68.0, "percent_that_must_reflect_for_want_of_a_channel_at_the_same_wavevector_of_this_cell": 8.0, "program's_estimate_of_the_k_sum's_error_in_the_conductance_percent": 0.8}, "PBEsol": {"specific_resistance_fOhm_m2": 3.49, "conductance_per_fOhm_m2": 0.1877, "perfect_crystal's_ballistic_conductance_per_fOhm_m2": 0.543, "percent_of_channels_reflected": 65.5, "percent_that_must_reflect_for_want_of_a_channel_at_the_same_wavevector_of_this_cell": 7.0, "program's_estimate_of_the_k_sum's_error_in_the_conductance_percent": 0.8}, "LAK": {"specific_resistance_fOhm_m2": 4.76, "conductance_per_fOhm_m2": 0.1471, "perfect_crystal's_ballistic_conductance_per_fOhm_m2": 0.492, "percent_of_channels_reflected": 70.1, "percent_that_must_reflect_for_want_of_a_channel_at_the_same_wavevector_of_this_cell": 9.0, "program's_estimate_of_the_k_sum's_error_in_the_conductance_percent": 0.8}}, "range_across_methods_as_percent_of_their_mean": 30.8, "resistivity_that_one_such_boundary_across_a_line_every_10_nm_would_add_uOhm_cm": {"r²SCAN": 41.7, "PBEsol": 34.9, "LAK": 47.6}, "copper_calculated_likewise": {"boundary": "Σ5 (210)[001] symmetric tilt boundary", "specific_resistance_fOhm_m2": {"r²SCAN": 0.142, "PBEsol": 0.14, "LAK": 0.146}, "this_boundary's_over_that": {"r²SCAN": 29, "PBEsol": 25, "LAK": 33}}, "the_boundary": {"about": "In r²SCAN, for the clean boundary in the periodic bicrystal. A bond joins unlike atoms within 2.92 Å. An atom is disturbed if its neighbours lie, as a root mean square, over a tenth of the shortest bond from their places in either grain.", "lattice_constants_A": [5.386, 5.386, 5.386], "energy_J_m2": 0.987, "excess_volume_A3_per_A2": 0.32, "repeat's_area_A2": 72.5, "the_boundary's_plane_is": "no mirror or glide plane", "disturbed_atoms_per_nm2": 56.5, "net_bonds_missing_per_nm2": 11.0, "shortest_distances_A": {"bicrystal": {"Ni–Ni": 2.6, "Ni–Si": 2.24, "Si–Si": 2.45}, "bulk": {"Ni–Ni": 3.81, "Ni–Si": 2.33, "Si–Si": 2.69}}}, "its_electrons": {"method": "r²SCAN", "percent_reflected_at_0.15_eV_below_the_Fermi_level_at_it_and_0.15_eV_above": [64, 68, 70], "least_and_most_Bader_charge_e": {"between_the_crystals": {"Si": [0.3, 0.57], "Ni": [-1.08, -0.71]}, "in_the_lower_crystal": {"Ni": -0.99, "Si": 0.49}}}, "structure": {"repeat_in_the_plane_A": [[8.5162, 0.0, 0.0], [0.0, 8.5162, 0.0]], "lower_crystal": {"fills_the_heights_below_A": 3.527, "vectors_A": [[-1.7032, 3.4065, 0.0], [-3.4065, -1.7032, 0.0], [2.5548, -0.8516, 2.693]], "atoms_A": [["Ni", -0.426, -1.277, 2.853], ["Si", 1.277, -0.426, 4.2], ["Si", 4.684, 1.277, 6.893]]}, "atoms_between_A": [["Si", 2.133, 2.131, 4.173], ["Si", 7.239, 0.426, 4.176], ["Si", 3.828, 7.237, 4.173], ["Si", 0.424, 5.536, 4.173], ["Si", 5.537, 3.832, 4.173], ["Si", 1.279, 8.089, 4.173], ["Si", 6.387, 6.386, 4.172], ["Si", 2.981, 4.684, 4.175], ["Si", 8.091, 2.982, 4.172], ["Si", 4.682, 1.279, 4.173], ["Ni", 2.126, 6.383, 5.515], ["Ni", 7.239, 4.684, 5.515], ["Ni", 3.835, 2.985, 5.515], ["Ni", 0.433, 1.282, 5.51], ["Ni", 5.529, 8.085, 5.51], ["Si", 4.683, 1.274, 6.848], ["Si", 7.239, 0.426, 6.839], ["Si", 6.374, 6.383, 6.851], ["Si", 8.104, 2.985, 6.851], ["Si", 5.533, 3.84, 6.857], ["Si", 2.981, 4.684, 6.859], ["Si", 0.428, 5.528, 6.857], ["Si", 2.136, 2.13, 6.856], ["Si", 1.279, 8.094, 6.848], ["Si", 3.826, 7.238, 6.856], ["Ni", 6.398, 2.125, 8.157], ["Ni", 8.079, 7.243, 8.157], ["Ni", 2.981, 0.426, 8.182], ["Ni", 4.666, 5.542, 8.207], ["Ni", 1.295, 3.826, 8.207], ["Si", 1.255, 8.091, 9.522], ["Si", 5.531, 3.811, 9.522], ["Si", 4.706, 1.277, 9.522], ["Si", 0.43, 5.556, 9.522], ["Si", 8.095, 2.957, 9.53], ["Si", 6.382, 6.411, 9.531], ["Si", 7.239, 0.426, 9.536], ["Si", 3.836, 7.257, 9.564], ["Si", 2.126, 2.111, 9.564], ["Si", 2.981, 4.684, 9.581], ["Ni", 7.239, 4.684, 10.769], ["Ni", 2.104, 6.427, 10.863], ["Ni", 3.858, 2.941, 10.864], ["Ni", 0.399, 1.241, 10.869], ["Ni", 5.562, 8.128, 10.87], ["Si", 8.033, 2.975, 12.183], ["Si", 6.445, 6.394, 12.184], ["Si", 2.981, 4.684, 12.207], ["Si", 0.423, 5.469, 12.207], ["Si", 5.538, 3.899, 12.208], ["Si", 2.197, 2.01, 12.242], ["Si", 3.764, 7.358, 12.242], ["Si", 4.64, 1.224, 12.342], ["Si", 1.323, 8.145, 12.341], ["Si", 7.239, 0.426, 12.383], ["Ni", 1.256, 3.688, 13.424], ["Ni", 4.707, 5.681, 13.425], ["Ni", 6.364, 2.252, 13.567], ["Ni", 8.116, 7.117, 13.567], ["Si", 8.297, 2.511, 14.829], ["Si", 6.182, 6.859, 14.828], ["Si", 1.254, 8.018, 14.848], ["Si", 4.708, 1.35, 14.848], ["Si", 1.144, 5.395, 14.868], ["Si", 4.819, 3.973, 14.868], ["Si", 2.635, 2.667, 14.929], ["Si", 3.328, 6.702, 14.929], ["Ni", 6.359, 2.896, 16.095], ["Ni", 8.119, 6.472, 16.095], ["Ni", 1.257, 1.318, 16.199], ["Ni", 4.706, 8.051, 16.199], ["Ni", 2.982, 4.684, 16.23], ["Si", 7.24, 4.684, 17.286], ["Si", 8.053, 2.119, 17.441], ["Si", 6.426, 7.249, 17.441], ["Si", 4.736, 3.844, 17.458], ["Si", 1.227, 5.524, 17.458], ["Si", 0.419, 8.119, 17.461], ["Si", 5.545, 1.249, 17.461], ["Si", 2.981, 0.426, 17.472], ["Si", 2.134, 2.983, 17.488], ["Si", 3.83, 6.385, 17.488], ["Ni", 0.383, 3.834, 18.816], ["Ni", 5.581, 5.534, 18.816], ["Ni", 2.111, 7.217, 18.842], ["Ni", 3.852, 2.151, 18.842], ["Ni", 7.24, 0.426, 18.878], ["Si", 2.982, 0.425, 20.128], ["Si", 3.842, 6.377, 20.136], ["Si", 2.122, 2.99, 20.136], ["Si", 6.396, 7.229, 20.153], ["Si", 1.26, 5.524, 20.152], ["Si", 4.705, 3.843, 20.153], ["Si", 5.539, 1.283, 20.158], ["Si", 7.24, 4.684, 20.158], ["Si", 8.085, 2.138, 20.153], ["Si", 0.425, 8.084, 20.158], ["Ni", 4.679, 8.084, 21.487], ["Ni", 2.983, 4.683, 21.493], ["Ni", 1.286, 1.283, 21.487], ["Ni", 8.094, 6.385, 21.518], ["Ni", 6.387, 2.981, 21.518], ["Si", 1.284, 5.535, 22.838], ["Si", 8.097, 2.127, 22.833], ["Si", 6.384, 7.239, 22.833], ["Si", 4.681, 3.831, 22.838], ["Si", 2.983, 0.425, 22.827], ["Si", 2.136, 2.98, 22.831], ["Si", 0.432, 8.094, 22.832], ["Si", 7.241, 4.683, 22.838], ["Si", 5.535, 1.272, 22.832], ["Si", 3.83, 6.386, 22.831], ["Ni", 3.834, 2.125, 24.177], ["Ni", 2.133, 7.24, 24.177], ["Ni", 0.432, 3.83, 24.175], ["Ni", 7.241, 0.424, 24.174], ["Ni", 5.535, 5.536, 24.175]], "upper_crystal": {"fills_the_heights_above_A": 24.848, "vectors_A": [[-3.4065, 1.7032, 0.0], [-1.7032, -3.4065, 0.0], [2.5548, 0.8516, 2.693]], "atoms_A": [["Ni", 9.796, 9.792, 21.481], ["Si", 10.648, 11.495, 22.828], ["Si", 12.351, 14.902, 25.521]]}}, "notes_on_the_results": {"doubts": ["Few or none of the search's random starts led straight to this form, so a lower one may well exist.", "In the transmission's longer slab r²SCAN leaves a force of 0.12 eV/Å on a relaxed atom."]}, "run_times": ["r²SCAN relaxation between two leads, in our DFT code (192 atoms): 21 s on one H100.", "r²SCAN transmission in our DFT code (282 atoms): 1,239 s on one H100.", "PBEsol transmission in our DFT code (282 atoms): 554 s on one H100.", "LAK transmission in our DFT code (282 atoms): 820 s on one H100."]}